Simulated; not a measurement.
{"formula": "CrN", "space_group": "P6_3/mmc", "property": "magnetocrystalline anisotropy and orbital moments", "method": {"name": "r²SCAN with spin–orbit coupling, in the projected form, by second variation, without the spins' canting", "program": "dft", "known_error": "On insulators with first-row d³ or high-spin d⁵ ions in our tests, it missed the measured anisotropy by up to 0.35 meV per magnetic atom. On eight of those in the DFT code, second variation missed by up to 0.13 meV, which was half of that crystal's measured value, and gave the wrong sign for one with a tiny anisotropy. r²SCAN has no unique form for spins that can tilt. On 60 random magnets with small cells, in the DFT code but with older PAW data and coarser k-meshes, the spin–orbit part in its multicollinear form, which we trust less, differed from the projected form's by a median of 21%, and had the other sign for 6."}, "notes": ["These values belong to the calculated collinear order, which may well not be the real one, and another order would have others.", "The anisotropy is for 0 K, and includes the dipolar energy. We haven't tested the orbital moments against measurements.", "The remaining notes are on the crystal's structure and ground state.", "r²SCAN can choose the wrong magnetic order, or give one to a crystal that really has none."], "caution": "The crystal's structure or ground state is in some doubt; see the notes after the results.", "values": {"anisotropy_constant_MJ_per_m3": -0.72, "anisotropy_energy_meV_per_magnetic_atom": -0.079, "easy_plane_at_right_angles_to": "c", "direction_is_clear_of_the_known_error": false, "orbital_moments_μB": {"spins along c": {"Cr": -0.018}, "spins along [120]": {"Cr": -0.016}}}, "structure": {"cell": {"a": 2.863, "c": 4.983}, "sites": [["Cr", "2a", 0, 0, 0], ["N", "2c", "1/3", "2/3", 0.25]], "relaxed_in": "r²SCAN", "starting_structure": "a calculated one from the Open Quantum Materials Database"}, "ground_state": {"method": "r²SCAN", "program": "dft", "energy_above_hull_meV_per_atom": 22, "magnetic_order": "antiferromagnetic"}, "notes_on_the_results": {"notes": ["In the calculated order, spins are opposed in all of the Cr–Cr pairs at 2.49 Å and in 2/3 at 2.86 Å. The real crystal's pattern can be another.", "Spin–orbit coupling is added to the collinear state by second variation. In r²SCAN the spin moments within atomic spheres are Cr ±2.19 μB. Without spin–orbit coupling, and on a rough k-mesh, the gap is about 1.3 eV.", "The spins come out lying in the plane at right angles to c. Along c they cost 0.079 meV per magnetic atom more, so K = −0.72 MJ/m³. In our tests on insulators semilocal functionals have missed by as much as this K, so which direction is easiest is in some doubt. The order has less symmetry than the crystal, and this is for the domain whose spins are reversed by the shortest step along [110] and kept by that along a.", "In meV per magnetic atom, the energy along [120] less that along c is made of −0.0398 from spin–orbit coupling in second variation and −0.0395 from the dipolar fields between the atoms (without a sample's shape). Half the change in each element's spin–orbit energy is Cr −0.0393, N −0.0005. That splits what two elements cause together equally between them, and would add up to the first part if second order were exact.", "Orbital moments are means over a site's atoms, projected on orthogonalised (Löwdin) atomic orbitals, in second variation, and positive where parallel to the atom's spin.", "The dipolar part is summed over the spin density of the run without spin–orbit coupling. It leaves out each atom's field on itself, taking an atom to be all the points that lie nearest to it. With touching spheres as the atoms, it would be −0.0432 meV per magnetic atom, in place of −0.0395.", "In its projected form, r²SCAN sees the spin density only along the direction that is being tested, so a tilt of the spins away from that direction has no exchange field. Symmetry lets the spins cant when they lie along some of these directions. The projected form leaves out the energy of that canting, which can exceed the whole anisotropy, and reverse its sign. Second variation in the multicollinear form, which includes canting but can also give an ion a false anisotropy, above all one of spin ½, would make the whole energy along [120] less that along c −0.092 meV per magnetic atom, in place of −0.079.", "The finest k-mesh has 512 points, with a smearing of 0.05 eV. The directions are compared by their free energies at that smearing. The PAW data and the cutoff, of 561 eV, are the defaults of the DFT code.", "The remaining notes are on the crystal's structure and ground state.", "The crystal lies 22 meV per atom above another structure of this formula, a measured one (COD 9016422) in space group Fm-3m.", "A non-collinear magnetic order, of which none was calculated, is likely to be lower.", "In its magnetic order, a distortion strains the crystal by up to 0.7% and shifts atoms by up to 0.06 Å, which is averaged out in the structure that is given.", "Without a U, the gap in r²SCAN of a compound with moments on an open d shell can be several times too narrow."]}, "run_times": {"this_property": ["r²SCAN single point (16 atoms, 64 k-points, spin-polarised): 9 s on 4 vCPUs (Intel Xeon).", "NumPy and SciPy, dipolar sum over the spin density: 5 s on 4 vCPUs (Intel Xeon).", "r²SCAN single point with force-theorem magnetic anisotropy, continued from the converged state, 3 runs (16 atoms, 64 k-points, spin-polarised): from 54 s to 3.0 min (512-point k-mesh for the non-self-consistent bands) on 4 vCPUs (Intel Xeon), summing to 6.0 min.", "Together these used 25 vCPU-minutes."]}}